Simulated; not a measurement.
{"formula": "Cs4InBr6", "space_group": "P4/mnc", "property": "electric field gradients and quadrupole couplings", "method": {"name": "r²SCAN+rVV10", "program": "dft", "known_error": "In our tests on 74 crystals, none a known magnet or with a U, 83 quadrupole couplings lay typically 10% from the measured ones, but small ones can be far off, and in four salts with nearly degenerate d orbitals Fe's Mössbauer splittings were mostly 1.6 to 3 times too large."}, "notes": ["The gradients are for atoms at rest. Vzz is the tensor's principal value of largest size. A coupling is the size of eQVzz/h, for the isotope's tabulated quadrupole moment Q (Stone, IAEA, INDC(NDS)-0833, 2021). A site's number counts its element's sites in the structure's order.", "Spin–orbit coupling is left out, which can move the gradients at and beside In. In our tests it moved some heavy elements' by next to nothing, and Bi's in Bi₂Se₃ by over half.", "The gradients are those of the magnetic state, whose order, uneven filling of the orbitals or slight distortion can give a site a gradient or an asymmetry that the structure's symmetry forbids. Where it makes a site's atoms differ, the largest is given. An NQR line leaves out the hyperfine field of that order, which would split it.", "The remaining notes are on the crystal's structure and ground state.", "r²SCAN+rVV10 can choose the wrong magnetic order, or give one to a crystal that really has none."], "caution": "The crystal's structure or ground state is in some doubt; see the notes after the results.", "structure": {"cell": {"a": 9.413, "c": 9.875}, "sites": [["Cs", "8g", 0.1526, 0.6526, 0.25], ["In", "2a", 0, 0, 0], ["Br", "4e", 0, 0, 0.2872], ["Br", "8h", 0.1166, 0.3022, 0]], "relaxed_in": "r²SCAN+rVV10", "starting_structure": "a calculated one from the Alexandria database"}, "values": {"sites": {"Cs": {"Vzz_1e21_V_per_m2": -6.67, "asymmetry": 0.43, "isotope": "133Cs", "quadrupole_coupling_size_MHz": 0.553, "highest_NQR_line_MHz": 0.116}, "In": {"Vzz_1e21_V_per_m2": -8.2, "asymmetry": 0.0, "isotope": "115In", "quadrupole_coupling_size_MHz": 153, "highest_NQR_line_MHz": 25.5}, "Br1": {"Vzz_1e21_V_per_m2": 18.7, "asymmetry": 0.0, "Vzz_axis": "along c (towards a neighbouring In)", "isotope": "79Br", "quadrupole_coupling_size_MHz": 140, "highest_NQR_line_MHz": 69.9}, "Br2": {"Vzz_1e21_V_per_m2": 12.7, "asymmetry": 0.14, "Vzz_axis": "at right angles to c (towards a neighbouring In)", "isotope": "79Br", "quadrupole_coupling_size_MHz": 95.1, "highest_NQR_line_MHz": 47.7}}}, "ground_state": {"method": "r²SCAN+rVV10", "program": "dft", "energy_above_hull_meV_per_atom": 80, "magnetic_order": "antiferromagnetic"}, "notes_on_the_results": {"notes": ["By Löwdin's projections, Br1's p orbital along the axis of Vzz holds 1.69 electrons, and the two across it 1.83 each on average; Br2's p orbital along the axis of Vzz holds 1.74 electrons, and the two across it 1.82 each on average. These counts move charge from anions to cations, so they compare only between sites with like neighbours, and to about 0.03 electron. In our tests an imbalance of under 0.2 electron followed the gradient poorly.", "The remaining notes are on the crystal's structure and ground state.", "In r²SCAN+rVV10, a gap as narrow as this crystal's is often half the real one, or less."]}, "run_times": {"this_property": ["r²SCAN+rVV10 single point with electric field gradients (22 atoms, 54 k-points, spin-polarised): 47 s on 16 vCPUs (Intel Xeon).", "r²SCAN+rVV10 single point (22 atoms, 54 k-points, spin-polarised): 46 s on 16 vCPUs (Intel Xeon).", "Together these used 25 vCPU-minutes."]}}